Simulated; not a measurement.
{"formula": "Sc4Cr2In3C3", "space_group": "C2/c", "property": "electric field gradients and quadrupole couplings", "method": {"name": "r²SCAN", "program": "dft", "known_error": "In our tests on 74 crystals, none a known magnet or with a U, 83 quadrupole couplings lay typically 10% from the measured ones, but small ones can be far off, and in four salts with nearly degenerate d orbitals Fe's Mössbauer splittings were mostly 1.6 to 3 times too large."}, "notes": ["The gradients are for atoms at rest. Vzz is the tensor's principal value of largest size. A coupling is the size of eQVzz/h, for the isotope's tabulated quadrupole moment Q (Stone, IAEA, INDC(NDS)-0833, 2021). A site's number counts its element's sites in the structure's order.", "Spin–orbit coupling is left out, which can move the gradients at and beside In. In our tests it moved some heavy elements' by next to nothing, and Bi's in Bi₂Se₃ by over half.", "The gradients are those of the magnetic state, whose order, uneven filling of the orbitals or slight distortion can give a site a gradient or an asymmetry that the structure's symmetry forbids. Where it makes a site's atoms differ, the largest is given. An NQR line leaves out the hyperfine field of that order, which would split it.", "The remaining notes are on the crystal's structure and ground state.", "r²SCAN puts the magnetic metals Cr, Fe and Co too low in energy beside many of their compounds, so one that has been made can seem unstable, most of all where that element is among its competing phases.", "r²SCAN can give a metal moments that are too large, or that the real one lacks, and can choose the wrong order."], "caution": "Some of these results are doubtful; see the notes after them.", "values": {"sites": {"Sc1": {"Vzz_1e21_V_per_m2": 1.36, "asymmetry": 0.5, "isotope": "45Sc", "quadrupole_coupling_size_MHz": 7.21, "highest_NQR_line_MHz": 1.5}, "Sc2": {"Vzz_1e21_V_per_m2": 1.34, "asymmetry": 0.52, "isotope": "45Sc", "quadrupole_coupling_size_MHz": 7.15, "highest_NQR_line_MHz": 1.49}, "Cr": {"Vzz_1e21_V_per_m2": 3.51, "asymmetry": 0.6, "isotope": "53Cr", "quadrupole_coupling_size_MHz": 12.7, "highest_NQR_line_MHz": 6.75}, "In1": {"Vzz_1e21_V_per_m2": -21.2, "asymmetry": 0.26, "Vzz_axis": "at 89° to its shortest bond (to In)", "isotope": "115In", "quadrupole_coupling_size_MHz": 396, "highest_NQR_line_MHz": 65.6}, "In2": {"Vzz_1e21_V_per_m2": -21.0, "asymmetry": 0.26, "Vzz_axis": "at 89° to its shortest bond (to In)", "isotope": "115In", "quadrupole_coupling_size_MHz": 391, "highest_NQR_line_MHz": 64.8}, "C1": {"Vzz_1e21_V_per_m2": 0.76, "asymmetry": 0.17}, "C2": {"Vzz_1e21_V_per_m2": 0.5, "asymmetry": 0.31}}}, "structure": {"cell": {"a": 9.676, "b": 5.592, "c": 14.965, "beta": 102.61}, "sites": [["Sc", "8f", 0.1119, 0.0769, 0.0836], ["Sc", "8f", 0.2187, 0.086, 0.4164], ["Cr", "8f", 0.0634, 0.4132, 0.9317], ["In", "4e", 0, 0.8887, 0.25], ["In", "8f", 0.1531, 0.4293, 0.2483], ["C", "4c", 0.25, 0.25, 0], ["C", "8f", 0.0787, 0.264, 0.5]], "relaxed_in": "r²SCAN", "starting_structure": "a calculated one from the Open Quantum Materials Database"}, "ground_state": {"method": "r²SCAN", "program": "dft", "energy_above_hull_meV_per_atom": 38, "magnetic_order": "antiferromagnetic"}, "notes_on_the_results": {"notes": ["By Löwdin's projections, In1's p orbital along the axis of Vzz holds 1.04 electrons, and the two across it 0.65 each on average; In2's p orbital along the axis of Vzz holds 1.03 electrons, and the two across it 0.64 each on average. These counts move charge from anions to cations, so they compare only between sites with like neighbours, and to about 0.03 electron. In our tests such counts followed large changes of a gradient, but not always those of about 10%.", "At Sc1, Sc2, Cr, C1 and C2, a coarser mesh of k-points may change the gradient by up to a quarter, or by 0.04 × 10²¹ V/m² where it is small."]}, "run_times": {"this_property": ["r²SCAN single point with electric field gradients, 2 runs (24 atoms, spin-polarised): 4.6 min (243 k-points) and 7.3 min (540 k-points) on 16 vCPUs (Intel Xeon).", "r²SCAN single point (24 atoms, 243 k-points, spin-polarised): 4.1 min on 16 vCPUs (Intel Xeon).", "Together these used 4.3 vCPU-hours."]}}